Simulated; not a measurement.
{"formula": "BaBeP2O7", "space_group": "P-1", "property": "electric field gradients and quadrupole couplings", "method": {"name": "r²SCAN", "program": "dft", "known_error": "In our tests on 74 crystals, 83 quadrupole couplings of various elements lay typically 10% from the measured ones, and within 25% four times in five, though small ones can be far off."}, "notes": ["The gradients are for atoms at rest. Vzz is the tensor's principal value of largest size. A coupling is the size of eQVzz/h, for the isotope's tabulated quadrupole moment Q (Stone, IAEA, INDC(NDS)-0833, 2021). A site's number counts its element's sites in the structure's order.", "The remaining notes are on the crystal's structure and ground state.", "The gap in r²SCAN is typically 20 to 30% too narrow, by our tests."], "caution": "Some of these results are doubtful; see the notes after them.", "structure": {"cell": {"a": 5.129, "b": 7.372, "c": 7.504, "alpha": 102.4, "beta": 94.95, "gamma": 95.78}, "sites": [["Ba", "2i", 0.2274, 0.279, 0.4219], ["Be", "2i", 0.2683, 0.0722, 0.8358], ["P", "2i", 0.2354, 0.7779, 0.27], ["P", "2i", 0.3494, 0.7067, 0.8995], ["O", "2i", 0.0065, 0.1157, 0.7183], ["O", "2i", 0.192, 0.8583, 0.8492], ["O", "2i", 0.2191, 0.6471, 0.0695], ["O", "2i", 0.2388, 0.6579, 0.4088], ["O", "2i", 0.3254, 0.5381, 0.7458], ["O", "2i", 0.364, 0.2118, 0.0323], ["O", "2i", 0.487, 0.9165, 0.2948]], "relaxed_in": "r²SCAN", "starting_structure": "a guess, made by putting other elements into another crystal's structure, and relaxing or resizing it with learned potentials"}, "values": {"sites": {"Ba": {"Vzz_1e21_V_per_m2": -7.59, "asymmetry": 0.56, "isotope": "137Ba", "quadrupole_coupling_size_MHz": 43.3, "highest_NQR_line_MHz": 22.8}, "Be": {"Vzz_1e21_V_per_m2": -0.147, "asymmetry": 0.97, "isotope": "9Be", "quadrupole_coupling_size_MHz": 0.188, "highest_NQR_line_MHz": 0.108}, "P1": {"Vzz_1e21_V_per_m2": 4.72, "asymmetry": 0.6}, "P2": {"Vzz_1e21_V_per_m2": 5.21, "asymmetry": 0.79}, "O1": {"Vzz_1e21_V_per_m2": 9.39, "asymmetry": 0.24, "Vzz_axis": "towards a neighbouring P", "isotope": "17O", "quadrupole_coupling_size_MHz": 5.81, "highest_NQR_line_MHz": 1.72}, "O2": {"Vzz_1e21_V_per_m2": 9.24, "asymmetry": 0.17, "Vzz_axis": "towards a neighbouring P", "isotope": "17O", "quadrupole_coupling_size_MHz": 5.72, "highest_NQR_line_MHz": 1.71}, "O3": {"Vzz_1e21_V_per_m2": 12.8, "asymmetry": 0.52, "Vzz_axis": "at 27° to its shortest bond (to P)", "isotope": "17O", "quadrupole_coupling_size_MHz": 7.92, "highest_NQR_line_MHz": 2.27}, "O4": {"Vzz_1e21_V_per_m2": 7.94, "asymmetry": 0.1, "Vzz_axis": "towards a neighbouring P", "isotope": "17O", "quadrupole_coupling_size_MHz": 4.91, "highest_NQR_line_MHz": 1.47}, "O5": {"Vzz_1e21_V_per_m2": 7.98, "asymmetry": 0.34, "Vzz_axis": "towards a neighbouring P", "isotope": "17O", "quadrupole_coupling_size_MHz": 4.94, "highest_NQR_line_MHz": 1.45}, "O6": {"Vzz_1e21_V_per_m2": 8.94, "asymmetry": 0.45, "Vzz_axis": "towards a neighbouring P", "isotope": "17O", "quadrupole_coupling_size_MHz": 5.53, "highest_NQR_line_MHz": 1.6}, "O7": {"Vzz_1e21_V_per_m2": 9.02, "asymmetry": 0.15, "Vzz_axis": "towards a neighbouring P", "isotope": "17O", "quadrupole_coupling_size_MHz": 5.58, "highest_NQR_line_MHz": 1.67}}}, "ground_state": {"method": "r²SCAN", "program": "dft", "energy_above_hull_meV_per_atom": 1, "magnetic_order": "none"}, "notes_on_the_results": {"notes": ["By Löwdin's projections, O1's p orbital along the axis of Vzz holds 1.53 electrons, and the two across it 1.78 each on average; O2's p orbital along the axis of Vzz holds 1.53 electrons, and the two across it 1.78 each on average; O3's p orbital along the axis of Vzz holds 1.47 electrons, and the two across it 1.79 each on average. These counts move charge from anions to cations, so they compare only between sites with like neighbours, and to about 0.03 electron. In our tests such counts followed large changes of a gradient, but not always those of about 10%.", "Where the asymmetry is near 1, Vzz's sign and axis say little."]}, "run_times": {"this_property": ["r²SCAN single point with electric field gradients (22 atoms, 144 k-points): 13 s on 16 vCPUs (Intel Xeon).", "r²SCAN single point (22 atoms, 144 k-points): 29 s on 16 vCPUs (Intel Xeon).", "Together these used 11 vCPU-minutes."]}}